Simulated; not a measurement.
{"formula": "NbON", "space_group": "P2_1/m", "property": "relaxed structure and formation energy", "method": {"name": "r²SCAN", "program": "dft", "known_error": "On oxides and halides in our tests, it missed measured formation enthalpies by 0.07 eV per atom and volumes by 1% on average. Its competing phases and elements may have used any of our builds. Put on one zero, their energies agreed within 0.13 meV per atom in nine of ten, but about one magnetic run in fifty ended in another state."}, "notes": ["A learned potential took the relaxation's first steps, and DFT finished it. No distortion of lower symmetry was looked for, except any that an order of spins or orbitals brings, so the crystal may be unstable against one.", "The hull is built from a list of measured and predicted phases of these elements, in the same method. Most of those were relaxed by a learned potential and then loosely by DFT, which in a few left the potential's cell as it was.", "In our tests the cohesive energies of 22 transition metals missed by 0.4 eV per atom on average, and a compound carries its elements' errors in proportion.", "The formation energy is relative to bcc Nb, O₂ molecules and N₂ molecules.", "The gap in r²SCAN is typically 20 to 30% too narrow, by our tests."], "caution": "Some of these results are doubtful; see the notes after them.", "values": {"formation_energy_eV_per_atom": -1.921, "energy_above_hull_meV_per_atom": 68, "cohesive_energy_eV_per_atom": 6.61, "band_gap_eV": 1.73, "gap_is_direct": false, "least_direct_gap_eV": 1.95, "density_g_per_cm3": 6.3, "volume_Å3_per_atom": 10.8, "magnetic_order": "none", "dimensions_of_bonding": 3, "is_polar": false, "nearest_neighbours_Å": {"Nb–N": 1.99, "Nb–O": 2.02}, "neighbours": {"Nb": "4 N (1 at 1.99, 2 at 2.15 and 1 at 2.18 Å) and 3 O (1 at 2.02 and 2 at 2.10 Å)", "O": "3 Nb (1 at 2.02 and 2 at 2.10 Å)", "N": "4 Nb (1 at 1.99, 2 at 2.15 and 1 at 2.18 Å)"}, "shortest_distances_of_other_pairs_Å": {"Nb–Nb": 3.25}, "lowest_mixture_of_other_formulas": [{"formula": "Nb3N5", "space_group": "Cmcm", "share_of_atoms": 0.533, "formation_energy_eV_per_atom": -1.075, "structure_is_from": "the Materials Project"}, {"formula": "Nb2O5", "space_group": "C2/c", "share_of_atoms": 0.467, "formation_energy_eV_per_atom": -2.889, "structure_is_from": "the Materials Project"}], "energy_above_that_mixture_meV_per_atom": 0}, "measured": ["Measured on NbNO (P21/c): band gap 2.1 eV (film).", "Measured on NbNO (P21/c): optical gap 2.1 eV (at an unstated temperature, on a film).", "Measured on NbNO (P21/c): volume 10.65 Å³/atom (diffraction)."], "structure": {"cell": {"a": 3.859, "b": 3.32, "c": 5.284, "beta": 106.74}, "sites": [["Nb", "2e", 0.1448, 0.25, 0.2865], ["O", "2e", 0.7674, 0.25, 0.9294], ["N", "2e", 0.7319, 0.25, 0.4422]], "relaxed_in": "r²SCAN", "before_relaxation": {"source": "a calculated one from the Alexandria database", "space_group": "P2_1/m", "cell": {"a": 3.909, "b": 3.362, "c": 5.358, "beta": 106.92}, "sites": [["Nb", "2e", 0.141, 0.25, 0.2872], ["O", "2e", 0.7671, 0.25, 0.929], ["N", "2e", 0.7307, 0.25, 0.4437]]}}, "notes_on_the_results": {"notes": ["Through its 3 O and 4 N, Nb shares edges with 8 Nb, and corners with 2 Nb.", "The crystal lies 68 meV per atom above another structure of this formula, a measured one (COD 1525453) in space group P2_1/c. That structure has a formation energy of −1.989 eV per atom and 10.7 Å³ per atom, and is listed with 12 atoms in its primitive cell. On its own mesh of k-points, that structure's gap is 2.0 eV in r²SCAN.", "No moments survive from a start with parallel spins.", "The band gap is indirect, from the zone-boundary point k = (0, 0, 0.5) to Γ. The least direct gap lies at Γ. Here k is in the reciprocal axes of the conventional cell."]}, "run_times": {"relaxation_and_ground_state": ["The learned potential PET-MAD, first guess at the structure, which DFT may not use (6 atoms): 13 s on 4 vCPUs (AMD EPYC).", "r²SCAN single point, 2 runs (6 atoms): 7 s (150 k-points, spin-polarised) and 14 s (560 k-points) on 4 vCPUs (Intel Xeon).", "r²SCAN relaxation (6 atoms, 150 k-points, 8 steps): 18 s on 4 vCPUs (Intel Xeon).", "r²SCAN single point with band energies, 2 runs (6 atoms, 144 k-points): 8 s (bands at 10 k-points) and 17 s (bands at 262 k-points) on 4 vCPUs (Intel Xeon).", "Together these used 5.1 vCPU-minutes."]}}